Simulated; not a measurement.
{"material": "amorphous SiO₂/largely crystalline HfO₂ with an oxide layer of 75% Y and 25% Tl", "family": "dipole layers between amorphous silica and largely crystalline hafnia", "design": {"dopant": "Tl", "codopant": "Y", "share": 75}, "added_cations_1e14_per_cm2": {"Tl": 1.81, "Y": 5.44}, "method": "Learned potentials made this structure. NEP89 quenched the two films, and PET-MAD relaxed them, and then, with every mass set to 25 u, melted the middle of the stack at 5000 K, held it at 3200 K for 4.5 ps, cooled it to 1400 K in 9 ps and then to 100 K, and relaxed it. r²SCAN at 500 eV (PAW, Γ point, dipole correction) then relaxed it for up to 12 steps, towards 0.12 eV/Å. Atoms tagged 0 stayed where the potentials put them, and those tagged 2 moved as one body. The undoped stacks' and crystalline oxides' values were calculated beforehand in the DFT code, with the same PAW files. A threshold shift is the vacuum step of a blank, which is the same stack with a layer of HfO₂, less this stack's.", "check_against_measurements": "This method missed its check: for six elements, differences between mean shifts were 0.32 V off, where 0.25 was allowed and predicting no change gives 0.44. That supports a large change's direction, and not its size. The other quantities are unchecked. No measured shift was compared for Tl. Measured with Y alone, in other stacks: −0.14 V for 0.1 nm of its oxide, and −0.22 V for 0.7 nm (Zheng et al., IEEE Transactions on Electron Devices, 2022).", "limits": "There is no silicon channel, gate metal or fixed charge, and the layer was put at the interface by hand. The potentials have no explicit long-range electrostatics. PET-MAD's energies favour large dipoles more than r²SCAN's do, so it probably exaggerates differences between layers. The slab's free faces can set its gap. The melt's height is fixed by an assumed volume for each oxide, which the added thickness mostly repeats.", "note": "This is one small glass. Its step scatters from glass to glass by 0.6 to 1.2 V, depending on the layer, so only the mean of many is a prediction. A state's shares are as the DFT code divides it among the atoms, and another division would give other shares.", "zero_of_the_shifts": "The blank only adds HfO₂ to HfO₂, which should shift nothing, yet its vacuum step lies 0.26 ± 0.05 V from that of the stack with no layer, for an unknown cause. So the zero of these shifts is unsure by about that much, and those from the blank were mostly more negative than the measured ones.", "threshold_shift_of_all_cells_V": {"mean": -0.614, "standard_error": 0.071, "cells": 126, "mean_from_the_stack_with_no_layer": -0.345}, "r2SCAN": {"vacuum_step_hafnia_less_silica_eV": -1.214, "slab_gap_eV": 3.992, "highest_filled_state_shares": {"O": 0.62, "Si": 0.01, "Hf": 0.03, "Y": 0.01, "Tl": 0.33}, "lowest_empty_state_shares": {"O": 0.52, "Si": 0.0, "Hf": 0.35, "Y": 0.13, "Tl": 0.01}, "threshold_shift_V": -0.426, "largest_force_left_eV_per_angstrom": 0.096, "dopants": {"Tl": {"effective_coordination_number": 4.94, "oxygen_bond_angstrom": 2.765, "share_of_its_oxygens_on_Si": 0.67, "share_of_its_oxygens_on_Hf": 0.33}, "Y": {"effective_coordination_number": 5.54, "oxygen_bond_angstrom": 2.249, "share_of_its_oxygens_on_Si": 0.25, "share_of_its_oxygens_on_Hf": 0.82}}, "Si_O_Si_bridges": 43, "oxygens_on_one_Si": 10, "O_O_bonds": 0}, "HSE06_on_that_structure": {"vacuum_step_hafnia_less_silica_eV": -1.282, "slab_gap_eV": 4.719}, "structure_from_the_learned_potentials": {"cell_angstrom": [10.5, 10.5, 29.0], "elements": "O O Si O Si O Si O O O O Si O Si O O Si O O O O O O Si O O O O Si O O O Si Si Si O O Si O O Si O Si O O Si Si O O Si O Si Si O Si Si O O O O O O O O O O O Si O O Si Si O O Hf Hf O O O Hf Hf O O O O Hf Hf O Hf O Hf Hf O O O O O O O Hf Hf O O O O O O O O O Hf Hf O O O Hf Hf O O Hf O Hf O O O O Hf O Hf Hf O Hf Hf O O O O O Hf O Hf O O O O O Y O Y O Tl Y Y Tl O O O Y Y O O O", "tags": "000011001110110101010000001100001000010110110011101011110100011001001010111221221112122122212111212211112111122112121222212221112221122212121221111111111111111111", "positions_angstrom": [[2.664, 7.051, 7.363], [5.564, 3.476, 7.835], [6.219, 0.589, 6.865], [2.446, 10.055, 8.775], [4.291, 4.142, 11.729], [7.293, 10.149, 10.258], [6.163, 3.412, 6.334], [1.375, 8.033, 5.331], [7.804, 9.287, 12.671], [6.8, 6.573, 9.975], [0.108, 7.584, 12.086], [8.824, 4.387, 7.152], [4.956, 5.652, 11.74], [6.265, 1.934, 12.23], [7.292, 1.156, 7.977], [0.959, 5.404, 13.548], [5.41, 6.345, 5.841], [4.17, 7.076, 9.71], [6.736, 7.254, 5.532], [0.021, 9.839, 10.007], [0.376, 8.959, 7.582], [8.032, 5.595, 7.832], [9.531, 3.603, 8.393], [0.558, 3.048, 8.415], [3.46, 4.846, 8.413], [6.916, 9.828, 6.13], [5.138, 3.058, 12.624], [6.684, 2.132, 10.645], [0.179, 8.973, 5.984], [4.008, 6.889, 5.147], [3.392, 2.081, 8.435], [5.607, 4.732, 5.517], [1.151, 4.6, 12.176], [7.649, 8.38, 6.322], [3.836, 6.4, 8.29], [9.908, 4.815, 6.012], [5.872, 1.86, 5.868], [10.373, 2.216, 11.062], [5.21, 6.528, 7.439], [1.406, 7.749, 9.699], [0.889, 0.291, 14.79], [7.77, 8.082, 7.933], [5.407, 6.895, 10.747], [9.389, 6.872, 9.781], [9.162, 8.438, 5.685], [3.307, 0.58, 7.812], [8.014, 6.806, 8.912], [0.324, 1.063, 12.06], [1.004, 5.497, 10.822], [0.934, 4.253, 5.906], [4.977, 6.938, 16.474], [4.21, 3.451, 8.699], [7.597, 1.167, 9.661], [5.692, 0.38, 12.241], [1.061, 9.199, 9.014], [6.594, 9.616, 11.687], [0.987, 2.714, 5.285], [4.452, 3.502, 10.27], [1.383, 4.032, 7.436], [1.86, 5.415, 5.273], [4.829, 0.07, 7.561], [0.98, 2.713, 9.928], [9.07, 1.68, 10.192], [2.594, 0.757, 6.358], [7.766, 3.491, 6.353], [7.401, 1.995, 13.387], [0.278, 0.039, 5.477], [2.464, 6.873, 5.743], [5.605, 8.324, 11.501], [0.528, 1.597, 7.666], [0.322, 6.938, 10.595], [1.073, 1.298, 6.136], [2.154, 1.203, 14.364], [2.603, 7.048, 15.254], [8.085, 1.546, 15.217], [2.41, 8.713, 23.433], [0.939, 8.716, 22.039], [2.135, 9.042, 18.387], [8.91, 8.724, 21.832], [2.412, 1.711, 23.432], [8.568, 8.65, 19.619], [10.266, 0.048, 20.166], [7.453, 6.95, 19.959], [1.264, 10.464, 23.853], [4.884, 1.86, 18.089], [2.411, 5.209, 23.43], [10.327, 3.462, 22.317], [7.199, 5.284, 18.07], [7.664, 5.214, 23.417], [3.709, 6.962, 23.802], [5.074, 6.963, 22.327], [3.64, 1.866, 19.703], [3.707, 10.462, 23.808], [7.572, 3.259, 19.609], [9.953, 7.0, 20.095], [4.593, 10.444, 16.048], [8.91, 1.713, 21.835], [10.374, 7.132, 15.85], [0.942, 5.212, 22.034], [5.071, 10.463, 22.329], [3.377, 5.203, 19.732], [4.661, 5.039, 18.133], [4.295, 10.488, 20.198], [2.337, 3.512, 19.906], [3.656, 8.717, 21.846], [4.765, 8.72, 18.272], [9.913, 5.144, 18.181], [2.193, 1.512, 18.216], [2.133, 5.204, 17.66], [6.186, 8.714, 22.033], [5.075, 3.462, 22.326], [0.861, 7.259, 14.254], [10.032, 3.434, 20.22], [6.188, 1.711, 22.04], [7.609, 0.082, 19.478], [10.329, 6.963, 22.315], [3.495, 8.564, 19.798], [8.961, 6.966, 23.785], [6.518, 10.461, 23.851], [7.663, 8.714, 23.418], [8.914, 5.215, 21.832], [3.599, 5.462, 16.305], [1.264, 3.463, 23.853], [8.959, 10.466, 23.795], [3.66, 1.71, 21.846], [2.279, 6.863, 19.74], [0.647, 10.468, 18.182], [1.421, 10.229, 16.259], [7.665, 1.712, 23.422], [10.326, 10.466, 22.32], [3.708, 3.459, 23.802], [6.026, 6.943, 18.367], [8.83, 1.65, 19.766], [6.188, 5.214, 22.032], [6.519, 3.467, 23.848], [1.266, 6.96, 23.848], [4.807, 6.907, 20.132], [8.958, 3.465, 23.788], [8.63, 5.24, 19.675], [3.66, 5.209, 21.846], [6.176, 3.512, 18.219], [0.942, 1.714, 22.037], [6.52, 6.965, 23.846], [7.306, 8.421, 17.932], [9.91, 8.898, 18.122], [10.418, 3.53, 12.047], [9.83, 9.664, 11.987], [7.171, 2.449, 16.779], [0.584, 6.966, 18.074], [10.021, 1.144, 15.012], [7.78, 7.903, 15.181], [6.254, 10.422, 17.59], [0.76, 3.458, 18.409], [2.844, 0.785, 11.932], [3.982, 3.7, 15.674], [7.481, 10.356, 15.778], [9.929, 1.641, 18.052], [3.39, 1.684, 16.14], [3.468, 8.753, 16.462], [4.91, 3.465, 20.162], [0.657, 9.412, 13.912], [2.727, 4.073, 12.177]]}, "structure_after_r2SCAN": {"cell_angstrom": [10.5, 10.5, 29.0], "elements": "O O Si O Si O Si O O O O Si O Si O O Si O O O O O O Si O O O O Si O O O Si Si Si O O Si O O Si O Si O O Si Si O O Si O Si Si O Si Si O O O O O O O O O O O Si O O Si Si O O Hf Hf O O O Hf Hf O O O O Hf Hf O Hf O Hf Hf O O O O O O O Hf Hf O O O O O O O O O Hf Hf O O O Hf Hf O O Hf O Hf O O O O Hf O Hf Hf O Hf Hf O O O O O Hf O Hf O O O O O Y O Y O Tl Y Y Tl O O O Y Y O O O", "tags": "000011001110110101010000001100001000010110110011101011110100011001001010111221221112122122212111212211112111122112121222212221112221122212121221111111111111111111", "positions_angstrom": [[2.664, 7.051, 7.363], [5.564, 3.476, 7.835], [6.219, 0.589, 6.865], [2.446, 10.055, 8.775], [4.254, 4.178, 11.725], [7.287, 10.184, 10.26], [6.163, 3.412, 6.334], [1.375, 8.033, 5.331], [7.754, 9.301, 12.639], [6.774, 6.59, 9.971], [-0.02, 7.667, 11.989], [8.824, 4.387, 7.152], [4.938, 5.681, 11.746], [6.227, 1.98, 12.159], [7.292, 1.156, 7.977], [0.932, 5.513, 13.49], [5.41, 6.345, 5.841], [4.145, 7.087, 9.707], [6.736, 7.254, 5.532], [0.001, 9.95, 9.93], [0.376, 8.959, 7.582], [8.032, 5.595, 7.832], [9.531, 3.603, 8.393], [0.558, 3.048, 8.415], [3.46, 4.846, 8.413], [6.916, 9.828, 6.13], [5.089, 3.071, 12.598], [6.593, 2.154, 10.559], [0.179, 8.973, 5.984], [4.008, 6.889, 5.147], [3.392, 2.081, 8.435], [5.607, 4.732, 5.517], [1.123, 4.667, 12.148], [7.649, 8.38, 6.322], [3.836, 6.4, 8.29], [9.908, 4.815, 6.012], [5.872, 1.86, 5.868], [10.327, 2.298, 11.058], [5.21, 6.528, 7.439], [1.377, 7.805, 9.701], [0.918, 0.537, 14.397], [7.77, 8.082, 7.933], [5.382, 6.918, 10.744], [9.367, 6.878, 9.728], [9.162, 8.438, 5.685], [3.307, 0.58, 7.812], [7.981, 6.803, 8.9], [0.296, 1.137, 12.026], [0.984, 5.554, 10.789], [0.934, 4.253, 5.906], [4.934, 7.251, 16.093], [4.21, 3.451, 8.699], [7.566, 1.198, 9.645], [5.659, 0.426, 12.218], [1.047, 9.239, 8.999], [6.547, 9.653, 11.671], [0.987, 2.714, 5.285], [4.42, 3.531, 10.271], [1.383, 4.032, 7.436], [1.86, 5.415, 5.273], [4.829, 0.07, 7.561], [0.964, 2.738, 9.933], [9.012, 1.741, 10.222], [2.594, 0.757, 6.358], [7.766, 3.491, 6.353], [7.438, 2.117, 13.212], [0.278, 0.039, 5.477], [2.464, 6.873, 5.743], [5.558, 8.363, 11.471], [0.528, 1.597, 7.666], [0.274, 6.974, 10.542], [1.073, 1.298, 6.136], [2.175, 1.452, 13.958], [2.575, 7.349, 14.905], [8.143, 1.789, 15.058], [2.27, 9.046, 23.032], [0.799, 9.049, 21.638], [2.014, 9.368, 18.027], [8.77, 9.057, 21.431], [2.272, 2.044, 23.031], [8.455, 8.973, 19.231], [10.184, 0.42, 19.749], [7.346, 7.262, 19.582], [1.124, 10.797, 23.452], [4.75, 2.189, 17.708], [2.271, 5.542, 23.029], [10.187, 3.795, 21.916], [7.095, 5.585, 17.692], [7.524, 5.548, 23.016], [3.569, 7.295, 23.401], [4.934, 7.296, 21.926], [3.505, 2.19, 19.307], [3.567, 10.795, 23.406], [7.451, 3.59, 19.273], [9.841, 7.336, 19.716], [4.55, 10.769, 15.67], [8.77, 2.046, 21.434], [10.312, 7.415, 15.583], [0.802, 5.545, 21.633], [4.931, 10.796, 21.928], [3.257, 5.529, 19.341], [4.571, 5.374, 17.766], [4.191, 10.817, 19.794], [2.216, 3.845, 19.509], [3.516, 9.05, 21.446], [4.658, 9.032, 17.88], [9.819, 5.479, 17.81], [2.069, 1.839, 17.837], [2.056, 5.534, 17.3], [6.046, 9.048, 21.632], [4.935, 3.795, 21.925], [0.802, 7.451, 14.003], [9.924, 3.748, 19.806], [6.048, 2.045, 21.639], [7.511, 0.405, 19.122], [10.189, 7.297, 21.914], [3.39, 8.897, 19.403], [8.821, 7.3, 23.384], [6.378, 10.794, 23.45], [7.523, 9.048, 23.017], [8.774, 5.548, 21.431], [3.547, 5.781, 15.952], [1.124, 3.796, 23.452], [8.819, 10.799, 23.394], [3.52, 2.043, 21.445], [2.175, 7.192, 19.384], [0.532, 10.791, 17.759], [1.464, 10.545, 15.891], [7.525, 2.045, 23.021], [10.186, 10.799, 21.918], [3.568, 3.792, 23.401], [5.924, 7.261, 18.006], [8.726, 1.983, 19.352], [6.048, 5.548, 21.631], [6.379, 3.8, 23.447], [1.126, 7.294, 23.447], [4.694, 7.236, 19.747], [8.818, 3.798, 23.387], [8.521, 5.55, 19.279], [3.52, 5.542, 21.445], [6.056, 3.825, 17.89], [0.802, 2.047, 21.636], [6.38, 7.298, 23.445], [7.192, 8.75, 17.587], [9.803, 9.225, 17.735], [10.365, 3.622, 12.016], [9.728, 9.779, 11.862], [7.096, 2.667, 16.556], [0.516, 7.305, 17.763], [10.043, 1.337, 14.706], [7.734, 8.021, 15.016], [6.149, 10.757, 17.245], [0.663, 3.786, 17.992], [2.837, 0.854, 11.592], [3.91, 4.022, 15.325], [7.506, 10.61, 15.534], [9.798, 1.971, 17.597], [3.332, 1.994, 15.758], [3.408, 9.08, 16.064], [4.784, 3.79, 19.766], [0.709, 9.585, 13.63], [2.686, 4.126, 12.145]]}, "run_times": ["melt and quench of 2 cells with the learned potential PET-MAD, 64 runs (162 atoms): 1,993 to 5,493 s each on 4 vCPUs (AMD EPYC, Intel Xeon).", "r²SCAN relaxation, 126 runs (162 atoms): 98 to 1,571 s each on 16 vCPUs (AMD EPYC, Intel Xeon).", "HSE06 single point, 3 runs (162 atoms): 834 to 1,563 s each on 16 vCPUs (Intel Xeon)."]}